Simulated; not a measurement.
{"formula": "Li4Tm3YS8", "space_group": "R-3m", "property": "band gap", "method": {"name": "HSE06, without phonons or spin–orbit coupling", "program": "our DFT code", "known_error": "In our tests on six semiconductors with 4f electrons in the core, HSE06's gap was narrower than the measured one, mostly an edge of absorption, by 0.35 eV on average and by up to 0.6."}, "notes": ["Whether the gap is direct is left open, since the calculated cell is nearly 4 copies of a smaller one, whose bands it folds together.", "Real 4f levels can lie within the gap, and absorb light below it.", "The remaining notes are on the crystal's structure and ground state.", "Tm is calculated as trivalent, with its 4f electrons held in the core, so their moment and levels are left out. Its PAW file is pslibrary's, regenerated with an added f projector that was set by agreement with VASP.", "Tm's empty 4f level may really lie below the conduction band, and narrow the gap."], "structure": {"cell": {"a": 7.723, "c": 18.465}, "sites": [["Li", "3a", 0, 0, 0], ["Li", "9e", 0.5, 0, 0], ["Tm", "9d", 0.5, 0, 0.5], ["Y", "3b", 0, 0, 0.5], ["S", "6c", 0, 0, 0.2488], ["S", "18h", 0.1649, 0.8351, 0.084]], "relaxed_in": "r²SCAN", "starting_structure": "a calculated one from the Alexandria database"}, "values": {"band_gap_eV": 2.94, "gap_type": null, "least_direct_gap_eV": null}, "ground_state": {"method": "r²SCAN", "program": "our DFT code", "energy_above_hull_meV_per_atom": 1, "band_gap_eV": 2.42, "magnetic_order_without_4f_moments": "none"}, "run_times": {"this_property": ["Our DFT code, HSE06 single point with band energies (16 atoms, 3×3×3 k-mesh, bands at 3 k-points): 89 s on 16 vCPUs (Intel Xeon)."]}}